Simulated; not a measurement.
{"formula": "SrPd2As2", "space_group": "P4/mmm", "property": "Bader charges", "method": {"name": "r²SCAN, with Bader's analysis of the density", "program": "our DFT code", "known_error": "In our tests on over 100 crystals, our DFT code's and VASP's mean charges of an element differed by 0.01 e in the median, and by about 0.3 e at most, in perchlorates, where our DFT code's match a calculation with all the electrons."}, "notes": ["A Bader charge is not an oxidation state: in a salt it's usually smaller, and in an alloy it also counts how the atoms share the space.", "Our own script averages the atoms' charges, and gives any maximum of the density on a bond between two like atoms of a non-metal or metalloid to those atoms.", "Electrons between the atoms, as in an electride, count as an atom's unless the density has a maximum there."], "structure": {"cell": {"a": 4.293, "c": 5.492}, "sites": [["Sr", "1a", 0, 0, 0], ["Pd", "2e", 0, 0.5, 0.5], ["As", "2h", 0.5, 0.5, 0.244]], "relaxed_in": "r²SCAN", "starting_structure": "a calculated one from the Alexandria database"}, "values": {"mean_charges_e": {"Sr": 1.46, "Pd": -0.26, "As": -0.47}, "mean_basin_volumes_Å3": {"Sr": 18.5, "Pd": 19.8, "As": 21.5}}, "ground_state": {"method": "r²SCAN", "program": "our DFT code", "energy_above_hull_meV_per_atom": 18, "magnetic_order": "none"}, "notes_on_the_results": {"notes": ["The remaining notes are on the crystal's structure and ground state.", "Another structure of this formula, one from the Materials Project in space group I4/mmm, lies 17 meV per atom below the crystal."]}, "run_times": {"this_property": ["Our DFT code, r²SCAN single point with Bader charges (5 atoms, 864 k-points): 16 s on 4 vCPUs (Intel Xeon)."]}}